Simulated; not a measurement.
{"formula": "Ca2Sc4Sb3O2", "space_group": "I4/mmm", "property": "magnetic moments under pressure", "method": {"name": "r²SCAN, from cells of slightly less and more volume with the shape and atoms relaxed, at 0 K", "program": "dft", "known_error": "In our tests of r²SCAN on three strongly magnetic metals, the net moment's fall with pressure was within 12% of the measured one in two of them, but three times too small in YFe₂, and in 29 crystals whose d ln m/d ln V was 1 or more, another meta-GGA found no magnetic order in half, and typically differed by a factor of two in the rest."}, "notes": ["The values leave out spin–orbit coupling."], "caution": "Some of these results are doubtful; see the notes after them.", "values": {"log_moment_slope_with_log_volume": null, "hydrostatic_bulk_modulus_GPa": 73.6}, "structure": {"cell": {"a": 4.394, "c": 24.333}, "sites": [["Ca", "4e", 0, 0, 0.3068], ["Sc", "8g", 0, 0.5, 0.0816], ["Sb", "2a", 0, 0, 0], ["Sb", "4e", 0, 0, 0.1718], ["O", "4e", 0, 0, 0.4089]], "relaxed_in": "r²SCAN", "starting_structure": "a calculated one from the Alexandria database"}, "ground_state": {"method": "r²SCAN", "program": "dft", "energy_above_hull_meV_per_atom": 43, "magnetic_order": "ferromagnetic", "kind_of_order_is_decided_in_this_method": false}, "notes_on_the_results": {"notes": ["With 2% less and more volume (steps of 0.02 in ln V), and the shape and atoms relaxed, in the same magnetic order, the pressure changes by +1.52 and −1.42 GPa, which is a bulk modulus of 73.6 GPa. Each 1% of volume changes a by 0.28% and c by 0.45%.", "The integral of the spin density's size, which is 0.08 μB per atom, changes by −44.19% when squeezed and by +5.95% when stretched. Those make no single slope, as where the spin state changes. The squeezed side alone gives a d ln m/d ln V of 22.10 and the stretched side 2.98, and neither counts as a result.", "Its elastic constants didn't settle whether the structure is mechanically stable, and these results are for it with its symmetry kept.", "The remaining notes are on the crystal's structure and ground state.", "The magnetic order is undecided, since the lowest states are too close to rank with confidence. DFT often gives a metal weak moments that the real one lacks, so this one's may not be real."]}, "run_times": {"this_property": ["r²SCAN relaxation in a fixed cell, 7 runs (11 atoms, 400 k-points, spin-polarised): from 12 s (3 steps) to 71 s (4 steps) on 16 vCPUs, summing to 4.0 min."]}}